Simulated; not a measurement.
{"formula": "YBiSn2O7", "space_group": "Imma", "property": "electric field gradients and quadrupole couplings", "method": {"name": "r²SCAN", "program": "dft", "known_error": "In our tests on 74 crystals, 83 quadrupole couplings of various elements lay typically 10% from the measured ones, and within 25% four times in five, though small ones can be far off."}, "notes": ["The gradients are for atoms at rest. Vzz is the tensor's principal value of largest size. A coupling is the size of eQVzz/h, for the isotope's tabulated quadrupole moment Q (Stone, IAEA, INDC(NDS)-0833, 2021, and for Bi arXiv:2503.19488). A site's number counts its element's sites in the structure's order. The gradients are calculated with harder PAW data than usual, which can change the gradients at elements other than Bi by about a tenth.", "Spin–orbit coupling is left out, which can move the gradients at and beside Bi and Sn. In our tests it moved some heavy elements' by next to nothing, and Bi's in Bi₂Se₃ by over half.", "The remaining notes are on the crystal's structure and ground state.", "With spin–orbit coupling a gap in r²SCAN is usually too narrow, so it needn't be nearer the real one than the gap without."], "structure": {"cell": {"a": 7.397, "b": 7.455, "c": 10.526}, "sites": [["Y", "4a", 0, 0, 0], ["Bi", "4c", 0.25, 0.25, 0.25], ["Sn", "4b", 0, 0, 0.5], ["Sn", "4d", 0.25, 0.25, 0.75], ["O", "4e", 0, 0.25, 0.1158], ["O", "4e", 0, 0.25, 0.4172], ["O", "4e", 0, 0.25, 0.8344], ["O", "16j", 0.2123, 0.0432, 0.6226]], "relaxed_in": "r²SCAN", "starting_structure": "a calculated one from the Materials Project"}, "values": {"sites": {"Y": {"Vzz_1e21_V_per_m2": -11.3, "asymmetry": 0.15}, "Bi": {"Vzz_1e21_V_per_m2": -20.8, "asymmetry": 0.02, "Vzz_axis": "towards a neighbouring O", "isotope": "209Bi", "quadrupole_coupling_size_MHz": 212, "highest_NQR_line_MHz": 35.4}, "Sn1": {"Vzz_1e21_V_per_m2": 8.6, "asymmetry": 0.26}, "Sn2": {"Vzz_1e21_V_per_m2": 9.02, "asymmetry": 0.38}, "O1": {"Vzz_1e21_V_per_m2": -2.85, "asymmetry": 0.74, "isotope": "17O", "quadrupole_coupling_size_MHz": 1.76, "highest_NQR_line_MHz": 0.487}, "O2": {"Vzz_1e21_V_per_m2": -4.95, "asymmetry": 0.3, "isotope": "17O", "quadrupole_coupling_size_MHz": 3.07, "highest_NQR_line_MHz": 0.904}, "O3": {"Vzz_1e21_V_per_m2": -5.21, "asymmetry": 0.49, "isotope": "17O", "quadrupole_coupling_size_MHz": 3.23, "highest_NQR_line_MHz": 0.927}, "O4": {"Vzz_1e21_V_per_m2": -4.97, "asymmetry": 0.41, "isotope": "17O", "quadrupole_coupling_size_MHz": 3.07, "highest_NQR_line_MHz": 0.894}}}, "ground_state": {"method": "r²SCAN", "program": "dft", "energy_above_hull_meV_per_atom": 9, "magnetic_order": "none"}, "notes_on_the_results": {"notes": ["Among the atoms of Bi, Vzz lies along 2 different directions.", "By Löwdin's projections, Bi's p orbital along the axis of Vzz holds 0.52 electrons, and the two across it 0.50 each on average. These counts move charge from anions to cations, so they compare only between sites with like neighbours, and to about 0.03 electron. In our tests an imbalance of under 0.2 electron followed the gradient poorly.", "The remaining notes are on the crystal's structure and ground state.", "Without spin–orbit coupling, a wide gap in r²SCAN of an oxide of Bi is typically within about 10% of the measured edge of absorption."]}, "run_times": {"this_property": ["r²SCAN single point with electric field gradients (22 atoms, 5×5×5 k-mesh, 800 eV cutoff): 47 s on 4 vCPUs (AMD EPYC).", "r²SCAN single point (22 atoms, 5×5×5 k-mesh): 27 s on 4 vCPUs (AMD EPYC).", "Together these used 4.9 vCPU-minutes."]}}